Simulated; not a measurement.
{"formula": "Mg3AuSn", "space_group": "Pmma", "property": "Mössbauer parameters", "of": {"nucleus": "119Sn"}, "method": {"name": "r²SCAN", "program": "dft", "known_error": "In our tests its isomer shifts missed 27 measured ones by 0.12 mm/s on average, and its splittings were typically a quarter off, and too large for tin(II)."}, "notes": ["The parameters are for atoms at rest. Velocities are for the γ ray of 23.87 keV. The splitting has the sign of eQVzz, for the excited level's tabulated quadrupole moment Q of −132 mb (Stone, IAEA, INDC(NDS)-0833, 2021).", "The isomer shift is against CaSnO₃ or SnO₂, from the density at the nucleus by a straight line that is fitted to the measured shifts of 27 sites. How well it ranks similar crystals hasn't been tested.", "Spin–orbit coupling is left out, which can move the gradients at and beside Au and Sn. In our tests it moved some heavy elements' by next to nothing, and Bi's in Bi₂Se₃ by over half."], "structure": {"cell": {"a": 8.924, "b": 3.131, "c": 7.734}, "sites": [["Mg", "2e", 0.25, 0, 0.0703], ["Mg", "4i", 0.0445, 0, 0.7067], ["Au", "2b", 0, 0.5, 0], ["Sn", "2f", 0.25, 0.5, 0.4517]], "relaxed_in": "r²SCAN", "starting_structure": "a calculated one from the Alexandria database"}, "values": {"sites": {"Sn": {"isomer_shift_mm_per_s": 2.34, "quadrupole_splitting_mm_per_s": -0.9, "Vzz_1e21_V_per_m2": 10.8, "asymmetry": 0.06, "Vzz_axis": "along b (towards a neighbouring Sn)"}}}, "ground_state": {"method": "r²SCAN", "program": "dft", "energy_above_hull_meV_per_atom": 109, "magnetic_order": "none"}, "notes_on_the_results": {"notes": ["At Sn, a coarser mesh of k-points changes the quadrupole splitting by 0.05 mm/s.", "By Löwdin's projections, Sn's valence shell holds 1.77 s and 3.72 p electrons, of which the p orbital along the axis of Vzz holds 0.96 electrons, and the two across it 1.38 each on average. These counts move charge from anions to cations, so they compare only between sites with like neighbours, and to about 0.03 electron. In our tests such counts followed large changes of a gradient, but not always those of about 10%. In a few test crystals an s electron was worth about +3.6 mm/s of shift, and a p electron −0.4."]}, "run_times": {"this_property": ["r²SCAN single point with electric field gradients, 2 runs (10 atoms): 14 s (840 k-points) and 18 s (1,872 k-points) on 16 vCPUs (AMD EPYC).", "r²SCAN single point (10 atoms, 384 k-points): 38 s on 4 vCPUs (AMD EPYC).", "Together these used 11 vCPU-minutes."]}}